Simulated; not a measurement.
{"formula": "AlTa3(PO4)6", "space_group": "R3", "property": "electronic permittivity and Born charges", "method": {"name": "HSE06 perturbation theory, with the ions held, on the structure from r²SCAN", "program": "dft", "known_error": "In our tests of HSE06 on 19 crystals without moments, the electronic permittivity was typically 2% from the measured one, and at worst 35% too low."}, "notes": ["The indices and the reflectance, at normal incidence, hold well below the gap and above the vibrations, and the polarisability is by Clausius and Mossotti's relation. A single permittivity is a mean over directions, and the single index and the reflectance follow from the mean electronic permittivity. The principal indices are listed lowest first, and the birefringence is their spread.", "Tensors have x along a and y in the plane of a and b, and a Born tensor is that of the atom at its site's listed position, with a row for each direction of the field. An element's sites are numbered in the structure's order.", "The structure's stability wasn't tested in HSE06.", "The values leave out spin–orbit coupling.", "The remaining notes are on the crystal's structure and ground state.", "In a wide-gap oxide of Ti, V, Nb, Ta, Mo or W, the gap in r²SCAN is typically 0 to 15% below the measured edge of absorption, by our tests."], "values": {"electronic_permittivity": 2.85, "refractive_index": 1.69, "principal_refractive_indices": [1.67, 1.697, 1.697], "birefringence": 0.027, "reflectance_below_the_gap": 0.066, "electronic_polarisability_Å3_per_formula_unit": 42.8, "electronic_permittivity_tensor": [[2.88, 0, 0], [0, 2.88, 0], [0, 0, 2.79]], "born_charges_e": [{"site": "Al", "mean": 3.75, "tensor": [[3.78, 0.16, 0], [-0.16, 3.78, 0], [0, 0, 3.69]]}, {"site": "Ta1", "mean": 6.82, "tensor": [[7.04, 0.13, 0], [-0.13, 7.04, 0], [0, 0, 6.38]]}, {"site": "Ta2", "mean": 6.58, "tensor": [[6.66, -0.48, 0], [0.48, 6.66, 0], [0, 0, 6.43]]}, {"site": "Ta3", "mean": 6.87, "tensor": [[6.78, 0.25, 0], [-0.25, 6.78, 0], [0, 0, 7.03]]}, {"site": "P1", "mean": 4.44, "tensor": [[4.71, -0.08, 0.11], [-0.12, 4.67, 0.85], [1.11, 1.03, 3.95]]}, {"site": "P2", "mean": 4.42, "tensor": [[4.59, -0.77, 0.41], [-0.62, 4.23, 0.16], [0.94, 0.09, 4.43]]}, {"site": "O1", "mean": -2.33, "tensor": [[-1.38, 0.84, 0.45], [1.28, -3.91, -1.28], [0.68, -1.39, -1.69]]}, {"site": "O2", "mean": -2.09, "tensor": [[-1.51, 0.94, 0.84], [0.66, -2.28, -1.3], [0.56, -1.29, -2.49]]}, {"site": "O3", "mean": -2.34, "tensor": [[-2.23, 1.43, -0.8], [1.59, -3.06, 1.05], [-1.1, 1.53, -1.74]]}, {"site": "O4", "mean": -1.7, "tensor": [[-1.36, 0.26, -0.32], [0.26, -1.82, 0.55], [-0.39, 0.49, -1.93]]}, {"site": "O5", "mean": -2.17, "tensor": [[-2.88, -0.05, -1.91], [-0.05, -1.12, 0], [-1.38, 0.14, -2.52]]}, {"site": "O6", "mean": -2.17, "tensor": [[-1.38, -0.62, -0.61], [-0.81, -2.42, -1.41], [-0.84, -1.44, -2.72]]}, {"site": "O7", "mean": -2.28, "tensor": [[-4.04, 0.49, -1.38], [0.35, -1.11, 0.07], [-1.55, 0.1, -1.7]]}, {"site": "O8", "mean": -1.77, "tensor": [[-1.4, -0.43, -0.25], [-0.5, -2.49, -0.52], [-0.39, -0.63, -1.43]]}]}, "structure": {"cell": {"a": 8.584, "c": 22.076}, "sites": [["Al", "3a", 0, 0, 0.0004], ["Ta", "3a", 0, 0, 0.2169], ["Ta", "3a", 0, 0, 0.4994], ["Ta", "3a", 0, 0, 0.7151], ["P", "9b", 0.0045, 0.7272, 0.1042], ["P", "9b", 0.0144, 0.296, 0.6083], ["O", "9b", 0.0183, 0.1975, 0.265], ["O", "9b", 0.0324, 0.2005, 0.5517], ["O", "9b", 0.0357, 0.8303, 0.7633], ["O", "9b", 0.0415, 0.844, 0.0501], ["O", "9b", 0.1641, 0.6927, 0.8294], ["O", "9b", 0.1668, 0.4674, 0.329], ["O", "9b", 0.1645, 0.6966, 0.1156], ["O", "9b", 0.1799, 0.4722, 0.6177]], "relaxed_in": "r²SCAN", "starting_structure": "a guess, made by putting other elements into another crystal's structure, and relaxing or resizing it with learned potentials"}, "ground_state": {"method": "r²SCAN", "program": "dft", "energy_above_hull_meV_per_atom": 0, "magnetic_order": "none"}, "run_times": {"this_property": ["HSE06 single point (34 atoms, 9 k-points): 31 s on 16 vCPUs (Intel Xeon).", "HSE06 DFPT permittivity and Born charges with their ground state (34 atoms, 9 k-points, further k-points of its own for the field's response): 67 s on 16 vCPUs (AMD EPYC).", "Together these used 26 vCPU-minutes."]}}